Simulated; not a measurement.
{"formula": "YPt6Cu6", "space_group": "Immm", "property": "electric field gradients and quadrupole couplings", "method": {"name": "r²SCAN", "program": "dft", "known_error": "These runs use's own PAW data, which differ from the ground state's."}, "notes": ["The gradients are for atoms at rest. Vzz is the tensor's principal value of largest size. A coupling is the size of eQVzz/h, for the isotope's tabulated quadrupole moment Q (Stone, IAEA, INDC(NDS)-0833, 2021). A site's number counts its element's sites in the structure's order.", "Spin–orbit coupling is left out, which can move the gradients at and beside Pt. In our tests it moved some heavy elements' by next to nothing, and Bi's in Bi₂Se₃ by over half."], "caution": "Some of these results are doubtful; see the notes after them.", "structure": {"cell": {"a": 4.964, "b": 8.58, "c": 8.779}, "sites": [["Y", "2a", 0, 0, 0], ["Pt", "4g", 0, 0.3421, 0], ["Pt", "4h", 0, 0.2989, 0.5], ["Pt", "4i", 0, 0, 0.3452], ["Cu", "4j", 0.5, 0, 0.2317], ["Cu", "8k", 0.25, 0.25, 0.25]], "relaxed_in": "r²SCAN", "starting_structure": "a calculated one from the Alexandria database"}, "values": {"sites": {"Y": {"Vzz_1e21_V_per_m2": -3.35, "asymmetry": 0.81}, "Pt1": {"Vzz_1e21_V_per_m2": 2.92, "asymmetry": 0.04, "Vzz_axis": "along b (along its bonds to Pt and Y)"}, "Pt2": {"Vzz_1e21_V_per_m2": 7.74, "asymmetry": 0.27, "Vzz_axis": "along b"}, "Pt3": {"Vzz_1e21_V_per_m2": -5.18, "asymmetry": 0.17, "Vzz_axis": "along b"}, "Cu1": {"Vzz_1e21_V_per_m2": null}, "Cu2": {"Vzz_1e21_V_per_m2": -1.71, "asymmetry": 0.36, "isotope": "63Cu", "quadrupole_coupling_size_MHz": 9.09, "highest_NQR_line_MHz": 4.64}}}, "ground_state": {"method": "r²SCAN", "program": "dft", "energy_above_hull_meV_per_atom": 48, "magnetic_order": "none"}, "notes_on_the_results": {"notes": ["In 10²¹ V/m², Vzz comes out as +0.08 (asymmetry 0.74) at Cu1. That isn't given as a value, since it changes much with the k-points.", "At Pt1, a coarser mesh of k-points changes the gradient by 10%.", "By Löwdin's projections in the DFT code, Pt1's d orbitals hold 9.17 electrons, and dxy + dx²−y² − (dxz + dyz)/2 − dz² is −0.01, with z along the axis of Vzz; Pt2's d orbitals hold 9.18 electrons, and dxy + dx²−y² − (dxz + dyz)/2 − dz² is −0.02, with z along the axis of Vzz; Pt3's d orbitals hold 9.18 electrons, and dxy + dx²−y² − (dxz + dyz)/2 − dz² is +0.05, with z along the axis of Vzz. These counts move charge from anions to cations, so they compare only between sites with like neighbours, and to about 0.03 electron. A positive imbalance makes Vzz more positive, but uneven p orbitals, which aren't counted, often outweigh it.", "The gradient at Pt1, Pt2 and Pt3 is what is left of large parts that cancel.", "At Y and Cu2, a coarser mesh of k-points may change the gradient by up to a quarter, or by 0.04 × 10²¹ V/m² where it is small.", "We haven't compared a gradient at Pt1, Pt2 and Pt3 with measurement, so the known error doesn't cover it.", "Where the asymmetry is near 1, Vzz's sign and axis say little."]}, "run_times": {"this_property": ["r²SCAN single point with electric field gradients (13 atoms, 1,215 k-points): 2.9 min on 4 vCPUs (Intel Xeon).", "r²SCAN single point with electric field gradients on a coarser k-mesh as a check (13 atoms, 500 k-points): 77 s on 4 vCPUs (Intel Xeon).", "r²SCAN single point (13 atoms, 500 k-points): 31 s on 16 vCPUs (Intel Xeon).", "Together these used 25 vCPU-minutes."]}}